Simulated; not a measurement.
{"material": "amorphous Lu₂O₃ on Si", "family": "amorphous insulators on silicon, germanium and other cubic channels", "design": {"channel": "Si", "host": "Lu", "guest": null, "share": 0.5, "nitrogen": 0}, "what": "one periodic stack of amorphous Lu₂O₃ and Si(001), with two interfaces", "formula": "Lu44O82Si88", "method": "A stack is periodic, with two abrupt interfaces on Si(001), and has no native oxide, interlayer, hydrogen or fixed charge. The insulator has just enough extra anions to take the electrons of the faces' cut bonds. The insulator was melted and quenched between the faces by the learned potential PET-MAD, with every mass set to 25 u, under restraints that keep the channel whole, its back bonds free of anions, the anions apart and the film unpolarised. Then r²SCAN relaxed it for up to about eight steps at one k-point, with the channel's inner planes held, and lined up the two sides by the potentials at their atoms. The insulator's edges are medians over 6 cells of the glass alone, which PET-MAD quenched and r²SCAN relaxed. They are from PBE0 with 1/ε∞ of exact exchange, in one snapshot of PET-MAD's zero-point and 300 K vibrations. The channel's edges are HSE06's at r²SCAN's lattice, with the valence edge raised as spin–orbit coupling raises r²SCAN's. The code is our DFT code, but for the channel's lattice and spin–orbit shift and the glass's ε∞, which are VASP's.", "check_against_measurements": {"summary": "This method failed its check, against internal photoemission from one group on 12 channels and photoemission from seven groups on silicon. Between channels, a change in the insulator's conduction edge over the channel's valence edge was 0.68 eV off (root mean square), where 0.5 was allowed and predicting no change gives 0.70. A change of insulator was 0.69 eV off for electrons, against 0.64, and 0.87 for holes, against 0.92. Without silica, both were about twice as far off as predicting no change. Against internal photoemission, the conduction edges of insulators other than silica lay 0.5 eV too low on silicon, on average, and 0.5 eV too high on germanium. Barriers for holes were 0.7 eV too high on average, and Al₂O₃'s and HfO₂'s on silicon 0.9 to 2.3 eV too high. Nine of the alloy channels weren't compared, SiGe among them. The channel's gap, which the barrier for electrons subtracts, is unchecked, as are the density, the permittivity and the bonds.", "properties": {}}, "caveats": ["The potential feels no long-range field, and it sets where the ions near the interface end up, and so the interface's dipole. Melting eight pairs again in r²SCAN moved their mean barriers by up to 0.7 eV, and the standard errors leave that out.", "A stack has a gap if r²SCAN gives it over 0.3 eV at its one k-point. The others are averaged in, and the mean is unsound if they are the majority.", "By our own rule, a cell is partly crystallised if its cations' strongest Bragg peak is over half a perfect crystal's. Glassy ones have 0.15 to 0.4 of it, and some lie between.", "The hybrid's gaps of these glasses can miss those of real films by about 2 eV either way. Silica's is 9.9 eV against a measured 8.9 (Afanas'ev and Stesmans, 2000)."], "against_photoemission": "In this design's mean, the insulator's conduction edge over the channel's valence edge is 0.21 eV below one group's measured value, and the barrier for holes is 0.30 eV above what follows from that group's gap of the insulator.", "this_stack": {"electron_barrier_ev": 1.955, "hole_barrier_ev": 2.422, "r2scan_gap_at_one_k_point_ev": 1.146}, "mean_of_all_stacks": {"electron_barrier_ev": 1.777, "hole_barrier_ev": 2.6, "percent_with_a_gap": 90.0}, "partly_crystallised": false, "strongest_bragg_peak_of_the_cations": 0.409, "mean_atom_of_the_channel_faces": {"bonds_to_insulator_anions": 2.0, "bonds_to_insulator_cations": 0.0, "bonds_along_the_face": 0.0, "share_with_under_four_bonds": 0.0}, "largest_force_left_ev_angstrom": 0.04, "quench_ps": 13.8, "structure_from_learned_potential": {"lattice_angstrom": [[10.88, 0.0, 0.0], [0.0, 10.88, 0.0], [0.0, 0.0, 30.285]], "sites_fractional": [["Si", 0.9904, 0.976, 0.4499], ["Si", 0.2705, 0.2643, 0.4467], ["Si", 0.0219, 0.53, 0.4495], ["Si", 0.2269, 0.739, 0.4476], ["Si", 0.5235, 0.0208, 0.4488], ["Si", 0.7352, 0.2363, 0.4527], ["Si", 0.478, 0.4833, 0.4505], ["Si", 0.7736, 0.7743, 0.4528], ["Si", 0.1261, 0.3795, 0.406], ["Si", 0.3797, 0.1244, 0.403], ["Si", 0.1225, 0.8742, 0.4013], ["Si", 0.3706, 0.624, 0.4054], ["Si", 0.6262, 0.3773, 0.4069], ["Si", 0.879, 0.1261, 0.4082], ["Si", 0.6304, 0.8757, 0.406], ["Si", 0.8754, 0.631, 0.4054], ["Si", 0.9999, 0.2516, 0.3615], ["Si", 0.2512, 0.0007, 0.3592], ["Si", 0.9982, 0.7492, 0.3579], ["Si", 0.2497, 0.5005, 0.359], ["Si", 0.5039, 0.253, 0.3593], ["Si", 0.7531, 0.003, 0.3605], ["Si", 0.5002, 0.7509, 0.3614], ["Si", 0.7507, 0.5016, 0.3611], ["Si", 0.125, 0.125, 0.3143], ["Si", 0.375, 0.375, 0.3143], ["Si", 0.125, 0.625, 0.3143], ["Si", 0.375, 0.875, 0.3143], ["Si", 0.625, 0.125, 0.3143], ["Si", 0.875, 0.375, 0.3143], ["Si", 0.625, 0.625, 0.3143], ["Si", 0.875, 0.875, 0.3143], ["Si", 0.0, 0.0, 0.2694], ["Si", 0.25, 0.25, 0.2694], ["Si", 0.0, 0.5, 0.2694], ["Si", 0.25, 0.75, 0.2694], ["Si", 0.5, 0.0, 0.2694], ["Si", 0.75, 0.25, 0.2694], ["Si", 0.5, 0.5, 0.2694], ["Si", 0.75, 0.75, 0.2694], ["Si", 0.125, 0.375, 0.2245], ["Si", 0.375, 0.125, 0.2245], ["Si", 0.125, 0.875, 0.2245], ["Si", 0.375, 0.625, 0.2245], ["Si", 0.625, 0.375, 0.2245], ["Si", 0.875, 0.125, 0.2245], ["Si", 0.625, 0.875, 0.2245], ["Si", 0.875, 0.625, 0.2245], ["Si", 0.0, 0.25, 0.1796], ["Si", 0.25, 0.0, 0.1796], ["Si", 0.0, 0.75, 0.1796], ["Si", 0.25, 0.5, 0.1796], ["Si", 0.5, 0.25, 0.1796], ["Si", 0.75, 0.0, 0.1796], ["Si", 0.5, 0.75, 0.1796], ["Si", 0.75, 0.5, 0.1796], ["Si", 0.125, 0.125, 0.1347], ["Si", 0.375, 0.375, 0.1347], ["Si", 0.125, 0.625, 0.1347], ["Si", 0.375, 0.875, 0.1347], ["Si", 0.625, 0.125, 0.1347], ["Si", 0.875, 0.375, 0.1347], ["Si", 0.625, 0.625, 0.1347], ["Si", 0.875, 0.875, 0.1347], ["Si", 0.0003, 0.9994, 0.089], ["Si", 0.2478, 0.25, 0.0886], ["Si", 0.9935, 0.505, 0.0894], ["Si", 0.2532, 0.7455, 0.0892], ["Si", 0.4944, 0.0048, 0.0904], ["Si", 0.7502, 0.2505, 0.0925], ["Si", 0.4965, 0.5029, 0.0894], ["Si", 0.7474, 0.7519, 0.0881], ["Si", 0.1131, 0.372, 0.0463], ["Si", 0.3736, 0.1273, 0.0425], ["Si", 0.1282, 0.8715, 0.0455], ["Si", 0.3736, 0.6193, 0.0404], ["Si", 0.6253, 0.3741, 0.049], ["Si", 0.8707, 0.1286, 0.047], ["Si", 0.617, 0.8802, 0.046], ["Si", 0.8677, 0.6271, 0.0409], ["Si", 0.9681, 0.2697, 0.0004], ["Si", 0.2655, 0.9805, 0.9996], ["Si", 0.0234, 0.7293, 0.0001], ["Si", 0.2223, 0.4999, 0.9996], ["Si", 0.524, 0.2386, 0.002], ["Si", 0.7281, 0.0242, 0.0041], ["Si", 0.4813, 0.7738, 0.9989], ["Si", 0.7534, 0.4771, 0.0], ["O", 0.0467, 0.4086, 0.7503], ["O", 0.7363, 0.023, 0.5642], ["O", 0.3927, 0.1388, 0.5588], ["O", 0.3584, 0.5173, 0.5666], ["O", 0.1917, 0.3795, 0.8435], ["Lu", 0.0146, 0.651, 0.5442], ["O", 0.9454, 0.9925, 0.636], ["O", 0.0811, 0.0679, 0.7409], ["O", 0.0321, 0.4969, 0.5845], ["O", 0.8924, 0.2833, 0.6575], ["O", 0.6995, 0.7927, 0.7893], ["Lu", 0.9571, 0.2246, 0.7225], ["O", 0.8802, 0.8793, 0.4651], ["O", 0.6367, 0.5387, 0.7777], ["Lu", 0.5818, 0.5015, 0.5638], ["O", 0.9002, 0.7942, 0.5726], ["Lu", 0.2797, 0.0028, 0.5275], ["Lu", 0.0532, 0.8756, 0.7319], ["Lu", 0.7972, 0.1218, 0.6337], ["O", 0.1532, 0.7068, 0.7578], ["Lu", 0.3663, 0.7111, 0.5459], ["O", 0.3616, 0.8829, 0.576], ["O", 0.6881, 0.502, 0.9522], ["O", 0.7416, 0.2309, 0.8892], ["O", 0.7291, 0.7031, 0.8719], ["O", 0.6698, 0.058, 0.8101], ["O", 0.3408, 0.7022, 0.6435], ["O", 0.1771, 0.7044, 0.5746], ["Lu", 0.1395, 0.3064, 0.9068], ["Lu", 0.5381, 0.7071, 0.6435], ["O", 0.242, 0.3171, 0.6019], ["O", 0.2525, 0.8842, 0.7049], ["Lu", 0.5876, 0.138, 0.5392], ["Lu", 0.2285, 0.8695, 0.6276], ["O", 0.8643, 0.9291, 0.8764], ["O", 0.5052, 0.0407, 0.7345], ["Lu", 0.6949, 0.9606, 0.7496], ["O", 0.8617, 0.3746, 0.9849], ["O", 0.0338, 0.9038, 0.8049], ["Lu", 0.2834, 0.0729, 0.7162], ["O", 0.2922, 0.0747, 0.6467], ["O", 0.5202, 0.5407, 0.4964], ["O", 0.2017, 0.528, 0.6859], ["Lu", 0.3845, 0.3753, 0.8209], ["Lu", 0.7259, 0.3618, 0.7889], ["O", 0.7973, 0.9585, 0.9643], ["O", 0.2589, 0.4295, 0.9536], ["O", 0.5439, 0.285, 0.7796], ["O", 0.5524, 0.6984, 0.5719], ["Lu", 0.5765, 0.6615, 0.8294], ["Lu", 0.2091, 0.8012, 0.8191], ["Lu", 0.7752, 0.444, 0.6511], ["Lu", 0.5932, 0.2047, 0.7085], ["Lu", 0.3822, 0.8323, 0.9046], ["O", 0.8504, 0.8456, 0.7201], ["Lu", 0.2116, 0.5334, 0.6141], ["O", 0.0043, 0.7804, 0.9499], ["O", 0.4954, 0.4955, 0.865], ["O", 0.5415, 0.7323, 0.9515], ["Lu", 0.337, 0.3313, 0.5394], ["O", 0.1414, 0.2323, 0.6886], ["O", 0.6042, 0.1746, 0.6376], ["Lu", 0.5227, 0.4773, 0.7204], ["O", 0.6933, 0.8218, 0.634], ["O", 0.4312, 0.2097, 0.8608], ["O", 0.4217, 0.308, 0.6914], ["Lu", 0.1137, 0.1746, 0.6223], ["O", 0.6226, 0.1337, 0.4641], ["O", 0.7667, 0.4528, 0.5804], ["O", 0.7699, 0.1057, 0.7079], ["Lu", 0.1407, 0.1018, 0.8069], ["Lu", 0.1269, 0.6468, 0.912], ["Lu", 0.2374, 0.3661, 0.7257], ["O", 0.0515, 0.1316, 0.8706], ["O", 0.52, 0.679, 0.7141], ["Lu", 0.044, 0.9714, 0.9158], ["O", 0.3206, 0.6499, 0.9215], ["Lu", 0.5632, 0.1622, 0.9073], ["O", 0.7279, 0.7289, 0.5], ["O", 0.5244, 0.3171, 0.5606], ["O", 0.4918, 0.3036, 0.9548], ["Lu", 0.4628, 0.5162, 0.9317], ["O", 0.0592, 0.0055, 0.4959], ["O", 0.0576, 0.6634, 0.8471], ["O", 0.4825, 0.9862, 0.4986], ["O", 0.4076, 0.7637, 0.8398], ["O", 0.7703, 0.274, 0.5027], ["O", 0.3736, 0.3721, 0.4645], ["Lu", 0.0197, 0.4814, 0.8202], ["O", 0.2863, 0.8087, 0.4896], ["Lu", 0.0286, 0.5893, 0.7159], ["O", 0.8823, 0.2234, 0.7897], ["Lu", 0.7468, 0.6677, 0.7384], ["O", 0.9492, 0.1876, 0.5769], ["Lu", 0.8366, 0.11, 0.8447], ["O", 0.1424, 0.0061, 0.5804], ["O", 0.7034, 0.3759, 0.716], ["Lu", 0.8855, 0.8049, 0.6485], ["Lu", 0.4138, 0.2159, 0.6253], ["O", 0.2317, 0.207, 0.494], ["O", 0.0185, 0.2161, 0.9548], ["O", 0.1852, 0.8489, 0.8895], ["O", 0.2912, 0.2156, 0.7744], ["Lu", 0.9577, 0.9968, 0.5584], ["Lu", 0.7012, 0.8254, 0.5615], ["O", 0.8525, 0.6025, 0.6798], ["Lu", 0.3094, 0.6899, 0.7136], ["O", 0.3717, 0.8752, 0.9836], ["Lu", 0.4646, 0.0987, 0.8027], ["O", 0.2908, 0.9829, 0.803], ["O", 0.9646, 0.4902, 0.4967], ["O", 0.0662, 0.7552, 0.6712], ["O", 0.3608, 0.4965, 0.7608], ["O", 0.5464, 0.9652, 0.9027], ["O", 0.8341, 0.4453, 0.8395], ["O", 0.1199, 0.6408, 0.4692], ["O", 0.9081, 0.6241, 0.7743], ["O", 0.2013, 0.0292, 0.9555], ["Lu", 0.7055, 0.8546, 0.9139], ["O", 0.6241, 0.1285, 0.9847], ["Lu", 0.8849, 0.7685, 0.8284], ["Lu", 0.9066, 0.3615, 0.5479], ["Lu", 0.8211, 0.4089, 0.906], ["O", 0.0158, 0.4564, 0.9037], ["O", 0.5859, 0.5165, 0.6447], ["O", 0.1207, 0.612, 0.9877]]}, "structure_after_r2scan": {"lattice_angstrom": [[10.88, 0.0, 0.0], [0.0, 10.88, 0.0], [0.0, 0.0, 30.285]], "sites_fractional": [["Si", 0.9935, 0.9761, 0.4484], ["Si", 0.2724, 0.2663, 0.4462], ["Si", 0.0242, 0.5297, 0.4475], ["Si", 0.2294, 0.7392, 0.4463], ["Si", 0.5262, 0.0205, 0.4476], ["Si", 0.7374, 0.2366, 0.4509], ["Si", 0.4811, 0.4833, 0.4496], ["Si", 0.7771, 0.7738, 0.4515], ["Si", 0.1282, 0.3792, 0.4052], ["Si", 0.3799, 0.1242, 0.4031], ["Si", 0.1249, 0.8742, 0.4003], ["Si", 0.3732, 0.6242, 0.405], ["Si", 0.628, 0.3781, 0.4061], ["Si", 0.8816, 0.1266, 0.4076], ["Si", 0.6317, 0.8745, 0.4056], ["Si", 0.8767, 0.63, 0.4046], ["Si", 0.001, 0.2521, 0.3606], ["Si", 0.2523, 0.0016, 0.3585], ["Si", 0.9989, 0.7494, 0.3573], ["Si", 0.2514, 0.5013, 0.3586], ["Si", 0.5045, 0.2528, 0.3591], ["Si", 0.7539, 0.0031, 0.3602], ["Si", 0.5011, 0.7513, 0.3607], ["Si", 0.7515, 0.5019, 0.3602], ["Si", 0.125, 0.125, 0.3143], ["Si", 0.375, 0.375, 0.3143], ["Si", 0.125, 0.625, 0.3143], ["Si", 0.375, 0.875, 0.3143], ["Si", 0.625, 0.125, 0.3143], ["Si", 0.875, 0.375, 0.3143], ["Si", 0.625, 0.625, 0.3143], ["Si", 0.875, 0.875, 0.3143], ["Si", 0.0, 0.0, 0.2694], ["Si", 0.25, 0.25, 0.2694], ["Si", 0.0, 0.5, 0.2694], ["Si", 0.25, 0.75, 0.2694], ["Si", 0.5, 0.0, 0.2694], ["Si", 0.75, 0.25, 0.2694], ["Si", 0.5, 0.5, 0.2694], ["Si", 0.75, 0.75, 0.2694], ["Si", 0.125, 0.375, 0.2245], ["Si", 0.375, 0.125, 0.2245], ["Si", 0.125, 0.875, 0.2245], ["Si", 0.375, 0.625, 0.2245], ["Si", 0.625, 0.375, 0.2245], ["Si", 0.875, 0.125, 0.2245], ["Si", 0.625, 0.875, 0.2245], ["Si", 0.875, 0.625, 0.2245], ["Si", 0.0, 0.25, 0.1796], ["Si", 0.25, 0.0, 0.1796], ["Si", 0.0, 0.75, 0.1796], ["Si", 0.25, 0.5, 0.1796], ["Si", 0.5, 0.25, 0.1796], ["Si", 0.75, 0.0, 0.1796], ["Si", 0.5, 0.75, 0.1796], ["Si", 0.75, 0.5, 0.1796], ["Si", 0.125, 0.125, 0.1347], ["Si", 0.375, 0.375, 0.1347], ["Si", 0.125, 0.625, 0.1347], ["Si", 0.375, 0.875, 0.1347], ["Si", 0.625, 0.125, 0.1347], ["Si", 0.875, 0.375, 0.1347], ["Si", 0.625, 0.625, 0.1347], ["Si", 0.875, 0.875, 0.1347], ["Si", 0.002, 0.9975, 0.089], ["Si", 0.2495, 0.248, 0.0888], ["Si", 0.9952, 0.5029, 0.0894], ["Si", 0.2531, 0.7453, 0.0888], ["Si", 0.4959, 0.0033, 0.0902], ["Si", 0.7509, 0.2496, 0.0927], ["Si", 0.4977, 0.5018, 0.0894], ["Si", 0.7485, 0.7508, 0.0884], ["Si", 0.1152, 0.3688, 0.0465], ["Si", 0.374, 0.1249, 0.0419], ["Si", 0.1279, 0.8701, 0.0439], ["Si", 0.3748, 0.6176, 0.0402], ["Si", 0.625, 0.372, 0.0489], ["Si", 0.8715, 0.1263, 0.0477], ["Si", 0.619, 0.878, 0.0458], ["Si", 0.8684, 0.6245, 0.0411], ["Si", 0.9692, 0.2667, 0.0013], ["Si", 0.2676, 0.9783, 0.9982], ["Si", 0.0244, 0.7229, 0.9996], ["Si", 0.2253, 0.4957, 0.9997], ["Si", 0.526, 0.2353, 0.0017], ["Si", 0.7308, 0.0218, 0.0042], ["Si", 0.4828, 0.7717, 0.9987], ["Si", 0.7551, 0.4734, 0.0003], ["O", 0.062, 0.4018, 0.7498], ["O", 0.7429, 0.0223, 0.5637], ["O", 0.4004, 0.1389, 0.5571], ["O", 0.366, 0.5168, 0.5655], ["O", 0.1929, 0.3348, 0.8408], ["Lu", 0.0205, 0.6492, 0.5422], ["O", 0.9536, 0.9857, 0.6354], ["O", 0.0899, 0.0691, 0.7474], ["O", 0.0397, 0.4928, 0.5816], ["O", 0.9068, 0.2778, 0.6579], ["O", 0.7109, 0.7836, 0.7888], ["Lu", 0.9683, 0.2219, 0.7246], ["O", 0.8826, 0.88, 0.4625], ["O", 0.642, 0.5352, 0.7764], ["Lu", 0.5895, 0.4999, 0.5635], ["O", 0.9072, 0.7923, 0.5712], ["Lu", 0.2854, 0.0044, 0.5264], ["Lu", 0.056, 0.8767, 0.7334], ["Lu", 0.8075, 0.117, 0.6352], ["O", 0.1616, 0.7055, 0.7568], ["Lu", 0.3721, 0.7117, 0.545], ["O", 0.3647, 0.8837, 0.5742], ["O", 0.691, 0.4965, 0.952], ["O", 0.7502, 0.2239, 0.8873], ["O", 0.7256, 0.697, 0.8725], ["O", 0.6836, 0.0493, 0.8089], ["O", 0.3468, 0.7043, 0.6406], ["O", 0.1817, 0.7029, 0.5723], ["Lu", 0.1444, 0.2907, 0.9089], ["Lu", 0.5458, 0.7037, 0.6428], ["O", 0.2506, 0.3183, 0.6021], ["O", 0.2549, 0.8863, 0.7042], ["Lu", 0.5973, 0.138, 0.5374], ["Lu", 0.2343, 0.8734, 0.6266], ["O", 0.8688, 0.9186, 0.8769], ["O", 0.5154, 0.0335, 0.7348], ["Lu", 0.7042, 0.9523, 0.749], ["O", 0.8654, 0.3732, 0.9852], ["O", 0.0266, 0.8803, 0.804], ["Lu", 0.2898, 0.0725, 0.7155], ["O", 0.3025, 0.0733, 0.6455], ["O", 0.5273, 0.5383, 0.4954], ["O", 0.2142, 0.525, 0.6847], ["Lu", 0.3948, 0.3632, 0.8199], ["Lu", 0.7311, 0.3598, 0.7901], ["O", 0.8015, 0.9576, 0.9639], ["O", 0.2613, 0.4255, 0.9534], ["O", 0.5549, 0.2761, 0.7813], ["O", 0.559, 0.6975, 0.571], ["Lu", 0.5791, 0.6556, 0.8284], ["Lu", 0.2085, 0.7983, 0.8191], ["Lu", 0.7843, 0.4367, 0.6512], ["Lu", 0.602, 0.2002, 0.7099], ["Lu", 0.3859, 0.8279, 0.9035], ["O", 0.8583, 0.8384, 0.7183], ["Lu", 0.2181, 0.5332, 0.6125], ["O", 0.0023, 0.7688, 0.9489], ["O", 0.4999, 0.4886, 0.8647], ["O", 0.5446, 0.7298, 0.9515], ["Lu", 0.3443, 0.3306, 0.5392], ["O", 0.1511, 0.222, 0.6894], ["O", 0.6157, 0.1723, 0.6387], ["Lu", 0.5293, 0.4765, 0.7195], ["O", 0.7029, 0.8162, 0.6333], ["O", 0.4411, 0.2, 0.8604], ["O", 0.4323, 0.3046, 0.6904], ["Lu", 0.1206, 0.1781, 0.6219], ["O", 0.6243, 0.1349, 0.4616], ["O", 0.7736, 0.4474, 0.5803], ["O", 0.782, 0.1026, 0.7094], ["Lu", 0.1626, 0.1269, 0.8105], ["Lu", 0.1343, 0.6383, 0.9118], ["Lu", 0.2501, 0.363, 0.7235], ["O", 0.0536, 0.1195, 0.8717], ["O", 0.5192, 0.677, 0.7131], ["Lu", 0.0449, 0.9595, 0.9158], ["O", 0.3278, 0.644, 0.9208], ["Lu", 0.5726, 0.1566, 0.9072], ["O", 0.7345, 0.7282, 0.4991], ["O", 0.5321, 0.316, 0.5611], ["O", 0.4951, 0.2989, 0.954], ["Lu", 0.4707, 0.5116, 0.9314], ["O", 0.063, 0.004, 0.4945], ["O", 0.068, 0.6449, 0.8462], ["O", 0.4897, 0.9854, 0.4978], ["O", 0.4117, 0.7588, 0.839], ["O", 0.7722, 0.2709, 0.5015], ["O", 0.3754, 0.3742, 0.4635], ["Lu", 0.0217, 0.4633, 0.8203], ["O", 0.2901, 0.8089, 0.4881], ["Lu", 0.0405, 0.5848, 0.7161], ["O", 0.8954, 0.2337, 0.7925], ["Lu", 0.7592, 0.6601, 0.7376], ["O", 0.9552, 0.1868, 0.5763], ["Lu", 0.8492, 0.1015, 0.844], ["O", 0.1487, 0.0098, 0.5795], ["O", 0.7112, 0.3722, 0.7162], ["Lu", 0.8971, 0.7966, 0.6472], ["Lu", 0.4261, 0.2135, 0.6246], ["O", 0.2331, 0.2107, 0.4937], ["O", 0.0169, 0.2101, 0.9557], ["O", 0.1857, 0.8359, 0.8903], ["O", 0.3127, 0.2112, 0.772], ["Lu", 0.9642, 0.9956, 0.5579], ["Lu", 0.7087, 0.8248, 0.5612], ["O", 0.8649, 0.5955, 0.6786], ["Lu", 0.3134, 0.6941, 0.7107], ["O", 0.3742, 0.873, 0.9824], ["Lu", 0.4756, 0.0853, 0.8037], ["O", 0.2935, 0.9839, 0.8091], ["O", 0.9674, 0.4876, 0.4946], ["O", 0.0773, 0.7491, 0.6708], ["O", 0.3701, 0.4845, 0.7618], ["O", 0.5519, 0.961, 0.9011], ["O", 0.8334, 0.4508, 0.841], ["O", 0.121, 0.6414, 0.4673], ["O", 0.9153, 0.6092, 0.7737], ["O", 0.2065, 0.0277, 0.9534], ["Lu", 0.708, 0.8483, 0.9146], ["O", 0.6269, 0.1256, 0.9844], ["Lu", 0.8887, 0.7525, 0.8294], ["Lu", 0.9123, 0.3593, 0.5467], ["Lu", 0.8267, 0.4006, 0.9062], ["O", 0.0233, 0.44, 0.9012], ["O", 0.5954, 0.5145, 0.6445], ["O", 0.1225, 0.6062, 0.9872]]}, "definitions": "The barrier for holes is the channel's valence edge less the insulator's, and that for electrons is the insulator's conduction edge less the channel's. By our own rule, the glass's valence edge passes over one filled level for every 20 anions, which in oxides usually puts it 0.2 to 0.7 eV under the highest, and with nitrogen can put it further. Its conduction edge passes over up to as many empty levels that are spread over fewer than ten atoms.", "run_times": ["r²SCAN and HSE06 on the channel's crystal in our DFT code (8 atoms): 26 s on 16 vCPUs (Intel Xeon).", "melt, quench and vibrations of the glass with PET-MAD, 6 runs (100 atoms): 776 to 1,995 s each on 4 vCPUs (AMD EPYC, Intel Xeon).", "r²SCAN relaxation of the glass in our DFT code, 6 runs (100 atoms): 135 to 831 s each on 16 vCPUs (AMD EPYC).", "levels of the glass in our DFT code, once with HSE06 and twice with dielectric-dependent PBE0, 6 runs (100 atoms): 531 to 915 s each on 16 vCPUs (AMD EPYC, Intel Xeon).", "melt and quench of the insulator on the channel with PET-MAD, 10 runs (214 atoms): 497 to 2,232 s each on 16 vCPUs (AMD EPYC, Intel Xeon).", "r²SCAN relaxation of the stack in our DFT code, 10 runs (214 atoms): 142 to 406 s each on 16 vCPUs (Intel Xeon)."]}